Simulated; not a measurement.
{"formula": "PtSe2", "space_group": "R-3m", "property": "relaxed structure and formation energy", "method": {"name": "r²SCAN+rVV10", "program": "dft", "known_error": "On layered crystals in our tests, it missed measured formation enthalpies by 0.08 eV per atom and volumes by 1.9% on average. Its competing phases and elements may have used one too. Put on one zero, their energies agreed within 0.13 meV per atom in nine of ten, but about one magnetic run in fifty ended in another state."}, "notes": ["A learned potential took the relaxation's first steps, and DFT finished it. No distortion of lower symmetry was looked for, except any that an order of spins or orbitals brings, so the crystal may be unstable against one.", "The values with spin–orbit coupling rest on a further run, with no atom moved. All the others leave it out.", "The hull is built from a list of measured and predicted phases of these elements, in the same method. Most of those were relaxed by a learned potential and then loosely by DFT, which in a few left the potential's cell as it was.", "In our tests the cohesive energies of 22 transition metals missed by 0.4 eV per atom on average, and a compound carries its elements' errors in proportion.", "The formation energy is relative to fcc Pt and trigonal Se."], "caution": "Some of these results are doubtful; see the notes after them.", "structure": {"cell": {"a": 3.692, "c": 17.276}, "sites": [["Pt", "3a", 0, 0, 0], ["Se", "6c", 0, 0, 0.2568]], "relaxed_in": "r²SCAN+rVV10", "before_relaxation": {"source": "a calculated one from the Open Quantum Materials Database", "space_group": "R-3m", "cell": {"a": 3.68, "c": 17.922}, "sites": [["Pt", "3a", 0, 0, 0], ["Se", "6c", 0, 0, 0.2578]]}}, "values": {"formation_energy_eV_per_atom": -0.433, "energy_above_hull_meV_per_atom": 10, "cohesive_energy_eV_per_atom": 4.27, "band_gap_eV": 0.47, "gap_is_direct": false, "least_direct_gap_eV": 0.91, "density_g_per_cm3": 8.63, "volume_Å3_per_atom": 22.65, "magnetic_order": "none", "formation_energy_with_spin_orbit_eV_per_atom": -0.425, "band_gap_with_spin_orbit_eV": 0.44, "least_direct_gap_with_spin_orbit_eV": 0.87, "dimensions_of_bonding": 2, "is_polar": false, "nearest_neighbours_Å": {"Pt–Se": 2.51}, "neighbours": {"Pt": "6 Se at 2.51 Å [PtSe₆ octahedron, angles 85 to 95°]", "Se": "3 Pt at 2.51 Å"}, "shortest_distances_of_other_pairs_Å": {"Pt–Pt": 3.69}, "lowest_mixture_of_other_formulas": [{"formula": "Pt2Se3", "space_group": "R-3m", "share_of_atoms": 0.833, "formation_energy_eV_per_atom": -0.404, "structure_is_by_analogy": true}, {"formula": "Se", "share_of_atoms": 0.167}], "energy_above_that_mixture_meV_per_atom": -96}, "measured": ["Measured on PtSe2 (1T, P-3m1): band gap 0.62 eV (film, bilayer, scanning tunneling spectroscopy).", "Measured on PtSe2 (P-3m1): density 9.53 g/cm³.", "Measured on PtSe2 (P-3m1): volume 20.18 Å³/atom (diffraction)."], "notes_on_the_results": {"notes": ["With a gap as narrow as this crystal's, r²SCAN+rVV10 can put the wrong valley lowest, as it does in Ge.", "Through its 6 Se, Pt shares edges with 6 Pt.", "The strongest bonds, judged by their lengths, form layers, and the shortest contact between those is Se–Se at 3.77 Å.", "The crystal lies 10 meV per atom above another structure of this formula, a measured one (COD 1539198) in space group P-3m1. That structure has a formation energy of −0.443 eV per atom and 21.1 Å³ per atom, and is listed with 3 atoms in its primitive cell. On its own mesh of k-points, that structure's gap is zero in r²SCAN+rVV10.", "No moments survive from a start with parallel spins.", "The band gap is indirect, from a point near k = (0.06, 0.02, 0) to a point near k = (0.25, 0.25, 0). The least direct gap lies at a point near k = (0.23, 0, 0.89). Here k is in the reciprocal axes of the conventional cell.", "In r²SCAN+rVV10, a gap as narrow as this crystal's is often half the real one, or less."]}, "run_times": {"relaxation_and_ground_state": ["The learned potential PET-MAD, first guess at the structure, which DFT may not use (3 atoms): 10 s on 4 vCPUs (Intel Xeon).", "r²SCAN+rVV10 single point, 3 runs (3 atoms): from 5 s (196 k-points) to 6 s (784 k-points) on 4 vCPUs (AMD EPYC), summing to 17 s.", "r²SCAN+rVV10 relaxation, 2 runs (3 atoms): 8 s (256 k-points, 7 steps) and 8 s (675 k-points, 5 steps) on 4 vCPUs (AMD EPYC).", "r²SCAN+rVV10 single point with band energies, 3 runs (3 atoms, 338 k-points): from 4 s (bands at 24 k-points) to 8 s (bands at 214 k-points) on 4 vCPUs (AMD EPYC), summing to 18 s.", "r²SCAN+rVV10+SOC single point with band energies (3 atoms, 196 k-points, bands at 13 k-points): 7 s on 4 vCPUs (AMD EPYC).", "Together these used 4.5 vCPU-minutes."]}}